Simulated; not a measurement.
{"conductor": "PtAl (B20)", "space_group": "P2_13 (198)", "shape": "a free-standing wire along [110]", "atoms_in_the_bare_cut's_repeat": "Al17Pt17", "nominal_diameter_nm_at_r²SCAN's_lattice": 0.95, "series": ["The wires of PtAl (B20) along [110]"], "about": "The ballistic conductance counts the channels that are open along the current, with the atoms at rest. It's the most that this perfect periodic structure could pass, with ideal contacts, and isn't a resistivity: a real line conducts far less once it's longer than a mean free path, and roughness can scatter its surface's states most.", "method": "Plane-wave PAW DFT in VASP, in r²SCAN, PBEsol, RPBE and PBEsol+SOC, at 450 eV, with the datasets Al and Pt, about 11 Å of vacuum and no dipole correction. The structure is r²SCAN's, and in PBEsol and RPBE it's scaled evenly to that method's own bulk volume, without being relaxed again. PBEsol+SOC adds spin–orbit coupling to PBEsol's converged potential, without further self-consistency. The self-consistent run, which gives the work function, has a Gaussian smearing of 0.06 eV, and k-points that span 60 Å or more. In its fixed potential we took the bands and their slopes at 36 k-points in r²SCAN, on a mesh that is 3 times as fine near the Fermi level. Our own script then continued each level linearly across its cell of that mesh, found the chemical potential at 300 K, and averaged the number of open channels over the electrons' energies. The bulk's values are calculated likewise, along the same direction. The nominal diameter and cross-section are those of a cylinder that holds the conductor's atoms at the bulk's mean volume for an atom. The excess energy is at 0 K, over as much of the bulk crystal as its atoms make. 1 fΩ m² is 10⁻¹⁵ Ω m², and one quantum is 77.5 µS.", "structure_found_by": "Of the round cuts of about this diameter through the crystal, we took the one that breaks the fewest bonds for its girth and keeps near the formula, by a count of bonds and not by DFT. It keeps r²SCAN's bulk lattice along its axis, in the shortest repeat. PBEsol relaxed all its atoms, both as cut and from a shaken start with no symmetry. The shaken one ended no lower, to within 10 meV, so r²SCAN then relaxed the other. Longer repeats and other packings weren't searched, so it needn't be the lowest form, and a real wire might reconstruct or break up. r²SCAN's relaxation has 0.1 eV of smearing, and k-points that span 40 Å or more. With those it also tried a start with parallel moments and one with mixed signs. No moment of 0.1 μB stayed that lowers the cell by 3 meV, so the final runs start with no spin.", "tests": "Our sums gave free electrons' exact conductance within 1% in one, two and three dimensions, but they can miscount at a node or a small gap, usually upwards, unless the mesh there is very fine. Several metals' bulk conductances are within about 1% of those that a second code, our DFT code, gave by another method, and CoSi's and CuAl2's within 3%. A finer mesh moved most tested bulks' by at most about 1%. In six wires, of Cu, Ru, Mo, NiAl, CoSi and NbAs, a cutoff of 600 eV, 5 Å more vacuum or denser k-points in the self-consistent run moved r²SCAN's conductance by at most 1.3%, its excess energy by 0.2% and its work function by 0.09 eV (2%). Two other settings matter more. ", "lab_check": "The conductance hasn't been checked against measurements. The work functions missed our check, on 24 clean faces of ten elements, in films of 1.5 nm or more, against Derry, Kern and Worth's recommended values (as arXiv:1902.07811 quotes them). On average r²SCAN's were 0.28 eV (5.9%) off, PBEsol's 0.20 eV (4.2%) and RPBE's 0.41 eV (8.7%), mostly too low, where our mark was 5%. Their changes between faces were 38 to 43% off, against a mark of 35%, though about 89% had the right sign.", "doubts": ["Some of these results are doubtful; see the notes after them."], "results": {"r²SCAN": {"ballistic_conductance_along": {"[110]": {"in_quanta_of_2e2_over_h": 1.47, "per_area_of_the_cross_section_per_fOhm_m2": 0.159, "the_bulk's_per_fOhm_m2": 0.196, "over_the_bulk's": 0.814, "quanta_with_the_chemical_potential_shifted_by_eV": {"-0.2": 2.31, "-0.1": 1.85, "+0.1": 2.23, "+0.2": 1.71}, "conductivity_over_the_bulk's_if_all_states_had_one_lifetime": 0.661}}, "density_of_states_at_the_chemical_potential_per_eV_and_atom_of_the_conductor": 0.231, "the_bulk's_density_of_states": 0.136, "work_function_eV": 4.46, "excess_energy_eV_per_atom": 0.804, "excess_energy_per_nominal_surface_J_m2": 2.12}, "PBEsol": {"lengths_scaled_by": 0.9981, "ballistic_conductance_along": {"[110]": {"in_quanta_of_2e2_over_h": 1.46, "per_area_of_the_cross_section_per_fOhm_m2": 0.159, "the_bulk's_per_fOhm_m2": 0.203, "over_the_bulk's": 0.787, "quanta_with_the_chemical_potential_shifted_by_eV": {"-0.2": 2.36, "-0.1": 2.05, "+0.1": 2.3, "+0.2": 1.88}, "conductivity_over_the_bulk's_if_all_states_had_one_lifetime": 0.604}}, "density_of_states_at_the_chemical_potential_per_eV_and_atom_of_the_conductor": 0.251, "the_bulk's_density_of_states": 0.149, "work_function_eV": 4.49, "excess_energy_eV_per_atom": 0.836, "excess_energy_per_nominal_surface_J_m2": 2.21}, "RPBE": {"lengths_scaled_by": 1.0133, "ballistic_conductance_along": {"[110]": {"in_quanta_of_2e2_over_h": 1.54, "per_area_of_the_cross_section_per_fOhm_m2": 0.162, "the_bulk's_per_fOhm_m2": 0.226, "over_the_bulk's": 0.717, "quanta_with_the_chemical_potential_shifted_by_eV": {"-0.2": 2.5, "-0.1": 2.22, "+0.1": 2.26, "+0.2": 2.03}, "conductivity_over_the_bulk's_if_all_states_had_one_lifetime": 0.581}}, "density_of_states_at_the_chemical_potential_per_eV_and_atom_of_the_conductor": 0.256, "the_bulk's_density_of_states": 0.185, "work_function_eV": 4.33, "excess_energy_eV_per_atom": 0.667, "excess_energy_per_nominal_surface_J_m2": 1.71}, "PBEsol+SOC": {"lengths_scaled_by": 0.9981, "ballistic_conductance_along": {"[110]": {"in_quanta_of_2e2_over_h": 1.3, "per_area_of_the_cross_section_per_fOhm_m2": 0.141, "the_bulk's_per_fOhm_m2": 0.199, "over_the_bulk's": 0.706, "quanta_with_the_chemical_potential_shifted_by_eV": {"-0.2": 2.17, "-0.1": 2.12, "+0.1": 1.8, "+0.2": 1.98}, "conductivity_over_the_bulk's_if_all_states_had_one_lifetime": 0.408}}, "density_of_states_at_the_chemical_potential_per_eV_and_atom_of_the_conductor": 0.28, "the_bulk's_density_of_states": 0.167}}, "agreement_on_the_conductance_per_area": {"[110]": {"range_across_methods_as_percent_of_their_mean": 14, "it_is": "below the bulk's in every method"}}, "inside_the_wire": {"about": "In r²SCAN. The shares of the conductance along [110] weigh each state by its projections on the atoms' spheres, which favour d orbitals.", "a_bond_joins_atoms_of_the_ideal_cut_within_A": 3.12, "percent_of_the_bulk's_bonds_lost": 28, "mean_change_in_a_bond's_length_percent": -1.3, "widest_distance_across_between_nuclei_A": 8.6, "percent_of_atoms_that_lost_a_bond": 82, "percent_of_the_conductance_on_those": 84}, "structure_in_r²SCAN": {"repeat_A": [[6.8977, 0.0, 0.0]], "currents'_directions": {"[110]": [1.0, 0.0, 0.0]}, "atoms_A": [["Pt", 1.096, 5.048, 8.111], ["Al", 5.922, 5.059, 9.723], ["Pt", 3.499, 6.122, 9.583], ["Al", 3.51, 3.91, 8.135], ["Al", 1.809, 4.504, 10.474], ["Pt", 5.245, 5.652, 7.399], ["Al", 6.163, 3.354, 6.997], ["Al", 2.821, 6.627, 7.084], ["Pt", 4.263, 3.332, 10.634], ["Pt", 0.809, 6.826, 10.457], ["Al", 0.046, 7.477, 7.882], ["Pt", 0.082, 2.669, 9.534], ["Pt", 5.241, 5.747, 12.038], ["Pt", 1.596, 2.416, 7.128], ["Al", 5.337, 7.785, 10.497], ["Al", 1.632, 4.294, 5.439], ["Pt", 4.534, 8.385, 8.077], ["Pt", 4.255, 1.382, 7.55], ["Al", 2.363, 8.565, 9.358], ["Al", 2.418, 1.669, 9.486], ["Pt", 3.968, 3.393, 5.75], ["Pt", 0.504, 6.522, 5.605], ["Al", 6.422, 3.378, 12.009], ["Al", 2.917, 6.749, 12.017], ["Al", 5.594, 5.047, 4.787], ["Pt", 1.145, 5.186, 12.762], ["Pt", 1.827, 2.508, 11.798], ["Al", 5.024, 7.641, 5.682], ["Al", 3.396, 4.213, 12.875], ["Pt", 3.336, 6.07, 4.788], ["Al", 5.047, 1.214, 9.768], ["Pt", 1.877, 8.793, 6.972], ["Pt", -0.005, 9.297, 9.397], ["Al", -0.23, 0.865, 7.598]]}, "notes_on_the_results": {"doubts": ["An atom moved by 0.7 Å from the ideal cut, so this has partly rebuilt itself, and may no longer have the named faces or the crystal's packing.", "In r²SCAN, PBEsol and PBEsol+SOC the conductance changes by over half within 0.1 eV of the chemical potential, so a small error in the levels would move it much."]}, "run_times": ["r²SCAN relaxation of a bulk crystal, in VASP, 2 runs (8 atoms): 48 to 188 s each on 16 vCPUs (AMD EPYC).", "r²SCAN bands of a bulk crystal, in VASP (8 atoms): 1,477 s on 32 vCPUs (AMD EPYC).", "PBEsol relaxation of a bulk crystal, in VASP, 2 runs (8 atoms): 23 to 57 s each on 16 vCPUs (AMD EPYC, Intel Xeon).", "PBEsol bands of a bulk crystal, in VASP (8 atoms): 867 s on 32 vCPUs (Intel Xeon).", "RPBE relaxation of a bulk crystal, in VASP, 2 runs (8 atoms): 16 to 48 s each on 16 vCPUs (Intel Xeon).", "RPBE bands of a bulk crystal, in VASP (8 atoms): 452 s on 32 vCPUs (AMD EPYC).", "PBEsol bands with spin–orbit coupling of a bulk crystal, in VASP (8 atoms): 1,218 s on 32 vCPUs (Intel Xeon).", "PBEsol relaxation of a wire, in VASP, 2 runs (34 atoms): 3,046 to 3,310 s each on 32 vCPUs (AMD EPYC, Intel Xeon).", "r²SCAN relaxation of a wire, in VASP (34 atoms): 1,259 s on 32 vCPUs (AMD EPYC).", "r²SCAN single point of a wire, in VASP, 2 runs (34 atoms): 370 to 811 s each on 32 vCPUs (Intel Xeon).", "r²SCAN bands of a wire, in VASP (34 atoms): 4,665 s on 32 vCPUs (Intel Xeon).", "r²SCAN single point of a bulk crystal, in VASP (8 atoms): 697 s on 16 vCPUs (AMD EPYC).", "PBEsol bands of a wire, in VASP (34 atoms): 1,126 s on 32 vCPUs (AMD EPYC).", "PBEsol single point of a bulk crystal, in VASP (8 atoms): 498 s on 16 vCPUs (Intel Xeon).", "RPBE bands of a wire, in VASP (34 atoms): 1,313 s on 32 vCPUs (AMD EPYC).", "RPBE single point of a bulk crystal, in VASP (8 atoms): 300 s on 16 vCPUs (AMD EPYC).", "PBEsol bands with spin–orbit coupling of a wire, in VASP (34 atoms): 5,620 s on 32 vCPUs (AMD EPYC)."]}